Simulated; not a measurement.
{"formula": "HgP2", "space_group": "Pna2_1", "property": "surface energy and band edges", "of": {"face": "(1 0 0)", "termination": "Hg, with P at 0.38 Å beneath it as cut"}, "method": {"name": "r²SCAN on a slab, with HSE06 for the band edges that are marked so", "program": "dft", "known_error": "In our tests on ten faces, ionisation energies were on average 0.4 eV off in HSE06 and 0.8 in r²SCAN, and up to 1.1 and 1.7 too low (MgO), and seven faces' affinities 0.3 and 0.4 eV off on average, and up to 0.9 and 1.2; the surface energy is untested."}, "notes": ["The cut breaks 7.1 Hg–P (2.51 Å) bonds per nm², for the two new faces together.", "The slab is bare and stoichiometric. A learned potential (PET-OMat) chose its cut and starting positions, from which r²SCAN relaxed it, with its middle held. A reconstruction may have been missed.", "The values leave out spin–orbit coupling.", "The remaining notes are on the crystal's structure and ground state.", "The gap in r²SCAN is typically 20 to 30% too narrow, by our tests."], "structure": {"cell": {"a": 9.863, "b": 5.447, "c": 5.154}, "sites": [["Hg", "4a", 0.1582, 0.1092, 0], ["P", "4a", 0.0082, 0.7289, 0.1547], ["P", "4a", 0.1195, 0.437, 0.3492]], "relaxed_in": "r²SCAN", "starting_structure": "a calculated one from the Open Quantum Materials Database", "slab": {"atoms": 36, "thickness_A": 29.6, "surface_cell": {"a": 5.15, "b": 5.45, "gamma": 90.0}}}, "values": {"surface_energy_J_per_m2": 0.38, "ionisation_energy_eV": 4.94, "electron_affinity_eV": 3.49, "ionisation_energy_hse06_eV": 5.14, "electron_affinity_hse06_eV": 3.22, "gap_at_face_eV": 1.45, "tensile_surface_stress_averaged_over_directions_N_per_m": -0.3, "outer_atoms_move_out_from_slab_middle_A": {"Hg": -0.49}}, "ground_state": {"method": "r²SCAN", "program": "dft", "energy_above_hull_meV_per_atom": 0, "magnetic_order": "none"}, "run_times": {"this_property": ["The learned potential PET-OMat, first guess at the structure, which DFT may not use (12 atoms): 8 s on 4 vCPUs (AMD EPYC).", "The learned potential PET-OMat, screening and relaxations of candidate slabs, 3 runs (at most 128 atoms): from 41 s (1 face) to 5.2 min (13 faces) on 16 vCPUs, summing to 6.8 min.", "r²SCAN relaxation in a fixed cell, 9 runs (cell with vacuum): from 20 s (24 atoms, 12 k-points, 6 steps) to 2.2 min (36 atoms, 28 k-points, 7 steps) on 16 vCPUs (AMD EPYC), summing to 8.2 min.", "r²SCAN single point, 11 runs: from 17 s (24 atoms, 18 k-points, cell with vacuum) to 2.0 min (36 atoms, 66 k-points, cell with vacuum) on 16 vCPUs (AMD EPYC), summing to 8.8 min.", "r²SCAN single point, 8 runs: from 7 s (12 atoms, 60 k-points) to 94 s (36 atoms, 6 k-points, cell with vacuum) on 4 vCPUs, summing to 3.6 min.", "r²SCAN single point with band energies, 3 runs (cell with vacuum): from 76 s (36 atoms, 16 k-points, bands at 38 k-points) to 86 s (60 atoms, 8 k-points, bands at 18 k-points) on 16 vCPUs (AMD EPYC), summing to 4.1 min.", "r²SCAN single point with band energies, 2 runs (12 atoms, bands at 1 k-point): 8 s (32 k-points) and 10 s (64 k-points) on 4 vCPUs (AMD EPYC).", "HSE06 single point with band energies (12 atoms, 64 k-points, bands at 4 k-points): 42 s on 16 vCPUs (AMD EPYC).", "HSE06 single point, 4 runs (cell with vacuum): from 3.6 min (24 atoms, 9 k-points) to 13 min (36 atoms, 6 k-points) on 16 vCPUs (AMD EPYC), summing to 32 min.", "Together these used 16 vCPU-hours.", "These runs were for 4 cuts of its faces together."]}}